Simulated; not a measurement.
{"formula": "LaFeSi", "space_group": "Pnma", "property": "magnetic ground state among collinear orders", "method": {"name": "r²SCAN", "program": "dft", "known_error": "On metals of V to Ni other than oxides and halides in our tests, it told rightly whether a magnet has a net moment or is an antiferromagnet in 82 of 96, made strong magnets' net moments 14% too large on average, and gave moments to 13 of 22 that have no magnetic order. Its competing phases and elements may have used any of our builds. Put on one zero, their energies agreed within 0.13 meV per atom in nine of ten, but about one magnetic run in fifty ended in another state."}, "notes": ["The moments are spins alone, and a site's is that within a sphere whose radius is about 0.4 of its atom's shortest bond.", "r²SCAN puts the magnetic metals Cr, Fe and Co too low in energy beside many of their compounds, so one that has been made can seem unstable, most of all where that element is among its competing phases.", "Plain r²SCAN's moments in the antiferromagnetic metals that we tested were about right where the measured ones are large, but 1 to 2 μB too high where those are about 2 μB or less. Plain r²SCAN also gives moments, small or large, to many metals that have no magnetic order."], "caution": "Some of these results are doubtful; see the notes after them.", "values": {"magnetic_order": "antiferromagnetic", "kind_of_order_is_decided_in_this_method": true, "net_moment_μB_per_formula_unit": 0.0, "site_moments_μB": {"La": [0.07, -0.07], "Fe": [2.56, -2.56]}, "list_of_orders": [{"order": "the ground state's order (spins opposed in half of the Fe–Fe pairs at 3.36 Å, all at 4.45 Å, half at 4.47 Å, all at 4.55 Å, none at 5.98 Å, half at 7.13 Å and all at 7.16 Å)", "energy_meV_per_magnetic_atom": -85}, {"order": "spins opposed in all of the Fe–Fe pairs at 3.36 Å, none at 4.45 Å, all at 4.47 Å, none at 4.55 Å, none at 5.98 Å, all at 7.13 Å and none at 7.16 Å", "energy_meV_per_magnetic_atom": -53}, {"order": "spins opposed in none of the Fe–Fe pairs at 3.36 Å, none at 4.45 Å, all at 4.47 Å, all at 4.55 Å, all at 5.98 Å, none at 7.13 Å and none at 7.16 Å", "energy_meV_per_magnetic_atom": -51}, {"order": "spins opposed in half of the Fe–Fe pairs at 3.36 Å, all at 4.45 Å, half at 4.47 Å, half at 4.55 Å, half at 5.98 Å, half at 7.13 Å and none at 7.16 Å", "energy_meV_per_magnetic_atom": -36}, {"order": "parallel spins", "energy_meV_per_magnetic_atom": 0}]}, "structure": {"cell": {"a": 7.548, "b": 4.495, "c": 6.92}, "sites": [["La", "4c", 0.0228, 0.25, 0.1785], ["Fe", "4c", 0.3533, 0.25, 0.9271], ["Si", "4c", 0.1836, 0.25, 0.6079]], "relaxed_in": "r²SCAN", "starting_structure": "a guess, made by putting other elements into a known structure and scaling its cell"}, "ground_state": {"method": "r²SCAN", "program": "dft", "energy_above_hull_meV_per_atom": 152}, "notes_on_the_results": {"notes": ["By their coarse meshes of k-points, the list's energies can be several meV off.", "Another structure of this formula, one from the Materials Project in space group P4/nmm, lies 87 meV per atom below the crystal.", "Spins are opposed in half of the Fe–Fe pairs at 3.31 Å and in half at 4.41 Å. The spins form (011) layers 1.3 to 2.4 Å apart, two up and two down.", "This is the lowest state found from 14 collinear starts. The list's distances and energies, per Fe, are from rougher runs with fewer k-points, on the structure relaxed from parallel spins. With the two compared states relaxed and with the full k-points, this state lies 102 meV per Fe below parallel spins. The list leaves out further states, from −34 up.", "In its magnetic order, a distortion shifts atoms by up to 0.01 Å, which is averaged out in the structure that is given."]}}